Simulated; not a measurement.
{"formula": "LiBaYO3", "space_group": "Cmcm", "property": "band gap", "method": {"name": "HSE06, without phonons or spin–orbit coupling, but for the values that name the coupling", "program": "dft", "known_error": "In our tests on crystals other than halides to which it gave 4 to 6 eV, HSE06 missed 14 measured band gaps by 0.4 eV on average, nearly always too narrow, and 28 edges of absorption by as much, either way."}, "notes": ["Coordinates of k are in the reciprocal axes of the conventional cell."], "structure": {"cell": {"a": 3.493, "b": 11.557, "c": 8.696}, "sites": [["Li", "4c", 0, 0.4677, 0.25], ["Ba", "4c", 0, 0.7408, 0.25], ["Y", "4a", 0, 0, 0], ["O", "4c", 0, 0.056, 0.25], ["O", "8f", 0, 0.3802, 0.0668]], "relaxed_in": "r²SCAN", "starting_structure": "a calculated one from the Alexandria database"}, "values": {"band_gap_eV": 4.54, "gap_type": "indirect", "valence_top_at": "Γ", "conduction_bottom_at": "zone-boundary point k = (0, 1, 0)", "least_direct_gap_eV": 4.74, "least_direct_gap_at": "zone-boundary point k = (0, 1, 0)", "band_gap_with_spin_orbit_eV": 4.53}, "ground_state": {"method": "r²SCAN", "program": "dft", "energy_above_hull_meV_per_atom": 0, "band_gap_eV": 3.59, "magnetic_order": "none"}, "notes_on_the_results": {"notes": ["The gap with spin–orbit coupling is HSE06's, less the 0.01 eV that the coupling takes from the gap in r²SCAN on this structure."]}, "run_times": {"this_property": ["HSE06 single point (12 atoms, 48 k-points): 9 s on 16 vCPUs (AMD EPYC).", "r²SCAN+SOC single point with band energies (12 atoms, 81 k-points, with a search for the band edges over many further k-points): 11 s on 16 vCPUs (AMD EPYC).", "Together these used 5.3 vCPU-minutes.", "Of these, the runs added for a study of the band edges with spin–orbit coupling (methods run: r²SCAN+SOC) used 2.9 vCPU-minutes.", "A calculation may also rest on runs that weren't added for it."]}}